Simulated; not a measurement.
{"formula": "GaTaO4", "space_group": "I4_1md", "property": "spin–orbit splittings at the band edges", "method": {"name": "r²SCAN with spin–orbit coupling", "program": "dft", "known_error": "In our tests on 11 semiconductors with no atom heavier than tellurium, r²SCAN's split-off energies were typically 5% under the measured ones (in Carrier and Wei, arXiv:cond-mat/0403409), while its gaps are usually too narrow, and its spin splittings have had only one test against measurement (Sakano et al., arXiv:1205.3005)."}, "notes": ["The bands, and so the gap, were made self-consistent with spin–orbit coupling, with no atom moved.", "Coordinates of k are in the reciprocal axes of the conventional cell.", "The remaining notes are on the crystal's structure and ground state.", "The gap in r²SCAN is typically 20 to 30% too narrow, by our tests."], "caution": "The crystal's structure or ground state is in some doubt; see the notes after the results.", "structure": {"cell": {"a": 6.56, "c": 6.051}, "sites": [["Ga", "4a", 0, 0, 0], ["Ta", "4a", 0, 0, 0.49], ["O", "8b", 0, 0.1956, 0.7513], ["O", "8b", 0, 0.2006, 0.2571]], "relaxed_in": "r²SCAN", "starting_structure": "a calculated one from the Alexandria database"}, "values": {"r²SCAN_gap_without_the_coupling_eV": 2.94, "r²SCAN_gap_with_the_coupling_eV": 2.92, "valence_top_at": "Γ", "conduction_bottom_at": "near k = (0.04, 0, 0)", "valence_spin_splitting_meV": 0, "valence_spin_splitting_coefficient_α_eV_Å": "under 0.05", "conduction_spin_splitting_meV": 18, "conduction_spin_splitting_coefficient_α_eV_Å": 0.22}, "measured": ["Measured on GaTaO4 (P2/c): band gap 4.61 eV (powder, diffuse reflectance)."], "ground_state": {"method": "r²SCAN", "program": "dft", "energy_above_hull_meV_per_atom": 40, "magnetic_order": "none"}, "notes_on_the_results": {"notes": ["Without the coupling, neither edge is a threefold level that lies clear of the other bands, so no split-off energy is given.", "Spins at the valence edge: the band's two branches lie within 1 meV of each other. Near Γ they have no splitting that is linear in k, or one with a coefficient under 0.05 eV Å.", "Spins at the conduction edge: the band's two branches lie 18 meV apart. The edge lies 0.040 Å⁻¹ from Γ, where time reversal makes them meet, and 4.6 meV lower than the band there. Near Γ they part by 2αk, with a linear coefficient α of 0.22 eV Å across [0 0 1] and next to nothing along it. The spins circle round the point at right angles to k, in Rashba's pattern. Their component along any one axis makes up at most 50% of their squared length, with each direction of k weighted by its splitting squared. Rashba's pattern makes up 100% of the spins' squared length, with the same weights.", "The remaining notes are on the crystal's structure and ground state.", "The crystal lies 40 meV per atom above another structure of this formula, one built by analogy with a form of InTaO₄, in space group P2/c."]}, "run_times": {"this_property": ["r²SCAN+SOC single point with band energies (12 atoms, 4×4×4 k-mesh, with a search for the band edges over many further k-points): 12 s on 16 vCPUs (AMD EPYC)."]}}